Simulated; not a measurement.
{"formula": "FrBaSbS4", "space_group": "P2_1/m", "property": "Mössbauer parameters", "of": {"nucleus": "121Sb"}, "method": {"name": "r²SCAN+rVV10", "program": "dft", "known_error": "In our tests its isomer shifts missed 16 measured ones by 0.5 mm/s on average, and its quadrupole couplings missed 83 measured ones of various elements, three of them Sb's, by 10% in the median."}, "notes": ["The parameters are for atoms at rest. Velocities are for the γ ray of 37.13 keV. The coupling is eQVzz, for the ground level's tabulated quadrupole moment Q of −543 mb (Stone, IAEA, INDC(NDS)-0833, 2021).", "The isomer shift is against InSb, from the density at the nucleus by a straight line that is fitted to the measured shifts of 16 sites. In our tests that line put InSb itself at +0.47 mm/s, and not at zero. How well it ranks similar crystals hasn't been tested.", "Spin–orbit coupling is left out, which can move the gradients at and beside Sb. In our tests it moved some heavy elements' by next to nothing, and Bi's in Bi₂Se₃ by over half.", "Where the asymmetry is near 1, the signs and Vzz's axis say little.", "The remaining notes are on the crystal's structure and ground state.", "Nearly all the compounds of Fr from which the hull is built are copies of like elements' compounds, so a missing competing phase is likelier than usual.", "The gap in r²SCAN+rVV10 is typically 20 to 30% too narrow, by our tests."], "values": {"sites": {"Sb": {"isomer_shift_mm_per_s": 2.99, "quadrupole_coupling_mm_per_s": -1.25, "Vzz_1e21_V_per_m2": 2.85, "asymmetry": 0.85, "Vzz_axis": "towards a neighbouring S"}}}, "structure": {"cell": {"a": 7.105, "b": 7.119, "c": 9.741, "beta": 108.53}, "sites": [["Fr", "2e", 0.2066, 0.25, 0.4274], ["Ba", "2e", 0.2685, 0.25, 0.9544], ["Sb", "2e", 0.6961, 0.25, 0.8077], ["S", "2e", 0.879, 0.25, 0.0554], ["S", "2e", 0.9012, 0.25, 0.6634], ["S", "4f", 0.5152, 0.0097, 0.2333]], "relaxed_in": "r²SCAN+rVV10", "starting_structure": "a guess, made by putting other elements into another crystal's structure, with its cell estimated from like compounds, by learned potentials and a fit to DFT's volumes"}, "ground_state": {"method": "r²SCAN+rVV10", "program": "dft", "energy_above_hull_meV_per_atom": 0, "magnetic_order": "none"}, "notes_on_the_results": {"notes": ["By Löwdin's projections, Sb's valence shell holds 1.30 s and 2.52 p electrons, of which the p orbital along the axis of Vzz holds 0.84 electrons, and the two across it 0.84 each on average. These counts move charge from anions to cations, so they compare only between sites with like neighbours, and to about 0.03 electron. In our tests an imbalance of under 0.2 electron followed the gradient poorly. In a few test crystals an s electron was worth about −19 mm/s of shift, and a p electron +1."]}, "run_times": {"this_property": ["r²SCAN+rVV10 single point with electric field gradients (14 atoms, 90 k-points): 30 s on 16 vCPUs (Intel Xeon).", "r²SCAN+rVV10 single point (14 atoms, 90 k-points): 33 s on 16 vCPUs (Intel Xeon).", "Together these used 17 vCPU-minutes."]}}